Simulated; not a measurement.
{"material": "amorphous Al₄₈Li₃₅Si₁₇ oxide", "nominal_atomic_percent": {"Al": 21.48, "Li": 15.66, "O": 55.26, "Si": 7.61}, "how_its_cells_were_made": "The learned potential PET-MAD-S 1.6 cooled 6 melts of about 102 atoms (starting temperature 3200 to 4100 K) at 88 to 110 K/ps, with its pressure corrected to DFT's, to 45% of their starting temperature, and then to 300 K in a few ps. VASP, in r²SCAN+rVV10 without spin, then relaxed each glass's atoms and volume at 0 K. Springs kept the hot anions from pairing. So fast a quench leaves more disorder than a real glass has, and the composition may really crystallise or unmix.", "cell": "Number 5 of 6. One cell's values scatter about the glass's.", "atoms_in_the_cell": {"Al": 22, "Li": 16, "O": 57, "Si": 8}, "structure": {"method": "A learned potential's quench, last relaxed in r²SCAN+rVV10 by our DFT code.", "cubic_cell_side_angstrom": 10.548, "positions_angstrom": {"Al": [[8.02, 10.12, 6.96], [6.05, 1.74, 1.3], [4.99, 9.72, 0.12], [8.85, 6.05, 0.64], [7.08, 5.15, 4.92], [10.24, 0.38, 5.43], [9.84, 5.35, 6.32], [6.99, 4.45, 2.1], [8.11, 8.87, 9.9], [2.48, 8.75, 8.59], [3.37, 0.72, 6.74], [5.93, 1.31, 8.67], [2.87, 3.5, 8.52], [7.3, 4.22, 7.8], [8.64, 1.16, 9.66], [10.14, 3.79, 9.05], [7.75, 0.3, 3.74], [2.06, 2.32, 4.68], [5.71, 4.31, 9.85], [0.75, 6.63, 2.2], [3.4, 6.06, 0.97], [10.04, 8.41, 7.77]], "Li": [[0.04, 8.89, 0.24], [4.53, 0.85, 3.38], [2.41, 8.54, 5.41], [0.99, 5.9, 9.77], [5.99, 7.07, 0.56], [6.81, 7.14, 8.07], [5.0, 9.23, 7.38], [0.26, 0.25, 8.81], [8.94, 7.98, 2.46], [4.34, 3.97, 3.27], [9.82, 4.69, 3.32], [9.06, 2.81, 5.23], [4.64, 6.89, 5.76], [4.59, 3.9, 6.2], [1.61, 6.2, 7.14], [0.88, 2.87, 7.06]], "O": [[4.95, 0.66, 7.45], [6.11, 3.54, 0.88], [6.45, 2.99, 8.75], [2.81, 6.54, 5.56], [0.46, 1.95, 5.5], [6.83, 6.87, 5.19], [10.33, 2.21, 1.08], [2.17, 2.23, 0.49], [1.76, 6.53, 0.79], [1.51, 2.49, 3.05], [6.47, 4.27, 6.28], [0.34, 8.37, 2.31], [4.49, 5.92, 10.05], [4.05, 3.31, 9.88], [3.43, 4.44, 1.61], [1.38, 0.12, 1.88], [9.08, 7.68, 0.14], [8.84, 4.88, 4.96], [3.64, 9.25, 9.74], [4.99, 7.27, 7.61], [10.3, 6.9, 6.97], [3.02, 3.91, 4.8], [8.27, 8.55, 8.13], [9.71, 4.93, 10.22], [2.6, 2.14, 7.48], [5.55, 0.84, 10.35], [4.34, 2.07, 1.91], [3.28, 1.11, 5.0], [2.69, 8.81, 3.36], [7.87, 1.7, 0.64], [8.42, 0.7, 5.39], [2.56, 6.95, 8.54], [9.26, 10.19, 10.13], [8.45, 3.47, 2.51], [7.55, 0.63, 8.32], [7.21, 5.89, 1.2], [0.76, 8.9, 8.9], [1.27, 4.19, 8.71], [0.66, 9.89, 4.44], [9.66, 6.11, 2.21], [6.12, 4.62, 3.58], [9.18, 0.89, 2.92], [1.37, 5.68, 3.51], [6.66, 9.33, 6.11], [4.68, 9.73, 1.88], [7.65, 9.05, 3.69], [6.43, 8.75, 10.33], [3.88, 4.79, 7.78], [5.06, 8.45, 4.22], [9.88, 9.98, 6.89], [6.48, 1.12, 2.93], [2.82, 9.58, 7.03], [0.9, 4.74, 5.94], [9.92, 2.07, 8.9], [9.11, 4.27, 7.57], [4.35, 7.13, 1.99], [6.78, 5.43, 8.94]], "Si": [[2.07, 5.27, 4.9], [4.05, 6.29, 8.45], [1.24, 9.5, 3.0], [1.2, 1.73, 1.69], [4.21, 8.51, 2.8], [3.53, 3.0, 0.88], [6.62, 8.4, 4.78], [8.92, 2.07, 1.85]]}}, "density": {"method": "The volume that VASP's r²SCAN+rVV10 gave after the learned potential's quench.", "known_error": "It was 4% from the measured density (root mean square) in 45 oxide glasses and dense films.", "g_per_cm3": 2.61}, "thermal_conductivity": {"method": "Calculated by the harmonic theory of Allen and Feldman, in r²SCAN+rVV10 without spin, by our plane-wave PAW DFT code. That relaxed the cell's atoms again at its volume, to 0.003 eV/Å, and found its force constants by perturbation theory, at 500 eV and Γ. They were interpolated to 4×4×4 wavevectors, with the long-ranged forces of the Born charges. A mode's diffusivity sums its couplings to the others by the heat flux, and we gave that sum's delta function a Gaussian's standard deviation of 1.4 meV, which is four spacings of the lower half of the modes. The modes have Bose–Einstein statistics, and the structure is frozen at every temperature. Anharmonicity, the long free paths of sound waves, any electrons' heat and a film's interfaces are left out.", "known_error": "It usually reads low, and it failed its check on films. For about 55 bulk oxide glasses at room temperature, it gave a median 0.8 of the measured value, and 0.65 to 1.1 for eight in ten. About a quarter of those were measured as diffusivities, which we multiplied by our own heat capacities. For 19 oxide and nitride films the median was 0.8 too, but that range was 0.5 to 1.6, and it predicted the changes between one laboratory's films no better than assuming none. In–Zn and In–Ga–Zn oxides read 0.45 to 0.75, and no oxide of Hf or Zr could be checked. Other temperatures are nearly unchecked, and the cold values can be much lower still, as Si₃N₄'s was at 100 K.", "at_300_k_w_per_m_k": 1.31, "along_x_y_and_z_at_300_k_w_per_m_k": [1.27, 1.37, 1.28], "by_temperature_w_per_m_k": {"100 K": 0.571, "150 K": 0.853, "200 K": 1.06, "250 K": 1.2, "300 K": 1.31, "400 K": 1.44, "500 K": 1.52, "600 K": 1.57}}, "dielectric_response": {"method": "Perturbation theory in r²SCAN+rVV10 by our DFT code, on a shifted 2×2×2 mesh, with the ions' part from the harmonic modes at Γ. One soft mode can dominate that part in a cell.", "known_error": "These weren't themselves checked against measurements. In 356 oxide cells both constants were a median 2% above those of a method in VASP, whose static constant erred by about 25% against measured oxides. That one was 1.6 to 1.8 times too high for five of nine films with much La or Zr, and only 0.4 to 0.6 of the four highest measured constants, those of Nb₂O₅, SrTa₂O₆, LaLuO₃ and a bismuth borate.", "electronic_dielectric_constant": 2.56, "static_dielectric_constant": 8.03, "mean_born_charges_e": {"Al": 2.59, "Li": 1.07, "O": -1.74, "Si": 3.11}}, "run_times": ["r²SCAN+rVV10 relaxation, perturbation theory with a field and Allen–Feldman sums in our DFT code (103 atoms): 392 s on 16 vCPUs (AMD EPYC)."]}